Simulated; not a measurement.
{"formula": "MnSnSb2O8", "space_group": "Cmmm", "property": "surface energy and work function", "of": {"face": "(0 0 1)", "termination": "half a plane of MnO2, with SbO2 at 1.60 Å beneath it as cut"}, "method": {"name": "r²SCAN on a slab", "program": "dft", "known_error": "In our r²SCAN tests on four faces of Fe and Ni, work functions were 0.25 to 1.0 eV too low, and Fe's mean surface energy matched measurement; other magnets' are untested."}, "notes": ["The slab was started in the crystal's magnetic order, and no other was tried at the face.", "The surface stress is rough: in our test on one face of a metal, it went from 0.8 to 1.9 N/m with the mesh and the thickness.", "The moments are sizes, for each element's outermost atoms, however deep those lie. Each is within a sphere whose radius is about 0.4 of its atom's shortest bond, so a change in that bond at the face changes the value by that alone.", "The cut leaves half of one plane on each side, and a face that ends in a whole plane can have very different values.", "The cut breaks 13.3 Mn–O (2.10 to 2.15 Å) and 8.9 Sb–O (2.01 Å) bonds per nm², for the two new faces together.", "The slab's atoms weren't shaken in DFT, so any distortion that orders the orbitals at the face may have been missed. In our tests with a U on six faces whose ions have a choice of orbitals, shaking lowered two surface energies, by 12 and 23%.", "The slab is bare and stoichiometric. A learned potential (PET-OMat) chose its cut and starting positions, from which r²SCAN relaxed it. A reconstruction may have been missed, and no other thickness was tried.", "The values leave out spin–orbit coupling.", "The remaining notes are on the crystal's structure and ground state.", "Without a U, r²SCAN can turn an insulating oxide or halide with moments into a metal.", "r²SCAN can give a metal moments that are too large, or that the real one lacks, and can choose the wrong order."], "caution": "Some of these results are doubtful; see the notes after them.", "structure": {"cell": {"a": 6.581, "b": 6.856, "c": 6.318}, "sites": [["Mn", "2a", 0, 0, 0], ["Sn", "2d", 0, 0, 0.5], ["Sb", "4l", 0, 0.5, 0.2463], ["O", "4i", 0, 0.3141, 0], ["O", "4j", 0, 0.3108, 0.5], ["O", "8o", 0.2023, 0, 0.2564]], "relaxed_in": "r²SCAN", "starting_structure": "a calculated one from the Alexandria database", "slab": {"atoms": 48, "thickness_A": 12.6, "surface_cell": {"a": 4.75, "b": 9.5, "gamma": 92.3}}}, "values": {"surface_energy_J_per_m2": 1.64, "work_function_eV": 5.44, "tensile_surface_stress_averaged_over_directions_N_per_m": 0.3, "outer_atoms_move_out_from_slab_middle_A": {"Mn": 0.03, "O": 0.05}, "moment_within_spheres_of_topmost_atoms_μB": {"Mn": 3.75}, "their_moment_within_spheres_in_the_crystal_μB": {"Mn": 4.06}}, "ground_state": {"method": "r²SCAN", "program": "dft", "energy_above_hull_meV_per_atom": 28, "magnetic_order": "antiferromagnetic"}, "notes_on_the_results": {"notes": ["Relaxing forms new Mn–O bonds of 1.90 Å in place of severed ones.", "It moves Mn atoms by up to 2.3 Å, so the values are of a face that has rearranged, and may no longer end as it was cut.", "In r²SCAN+U (U = 1.7 eV on Mn) the crystal is a metal. Here it's relaxed and cut without the U, which our slabs keep only for closed shells, or for magnets with a clear gap. The slab's d or f electrons may still have settled in other orbitals than the crystal's, which isn't checked directly.", "Another cut of this face gives 1.46 J/m², as the mean of its two sides.", "Another cut of this face gives 1.23 J/m², as the mean of its two sides."]}, "run_times": {"this_property": ["The learned potential PET-OMat, first guess at the structure, which DFT may not use (24 atoms): 9 s on 4 vCPUs (AMD EPYC).", "The learned potential PET-OMat, screening and relaxations of candidate slabs, 4 runs: from 1.8 min (at most 96 atoms, 1 face) to 5.2 min (at most 96 atoms, 10 faces) on 16 vCPUs (AMD EPYC), summing to 13 min.", "r²SCAN relaxation in a fixed cell, 5 runs (spin-polarised, cell with vacuum): from 2.0 min (48 atoms, 32 k-points, 5 steps) to 6.5 min (48 atoms, 32 k-points, 13 steps) on 16 vCPUs (AMD EPYC), summing to 16 min.", "r²SCAN single point, 8 runs (spin-polarised): from 51 s (24 atoms, 792 k-points) to 3.6 min (48 atoms, 72 k-points, cell with vacuum) on 16 vCPUs (AMD EPYC), summing to 18 min.", "Together these used 12 vCPU-hours.", "These runs were for 5 cuts of its faces together."]}}